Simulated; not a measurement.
{"formula": "CaY3Ti4O12", "space_group": "P1", "property": "effective masses", "method": {"name": "r²SCAN+U without spin–orbit coupling or phonons, as the bare bands' conductivity masses, averaged over each edge's carriers at 300 K", "program": "The DFT code and BoltzTraP2 26.3.1", "known_error": "We have no test on magnets or on bands as narrow as its electrons' and holes', whose masses depend strongly on the functional and the U, and whose real carriers often hop as small polarons."}, "notes": ["A carrier's mass is the harmonic mean over directions.", "The distance to the next band is the least at one k-point, among the states within 0.1 eV of the edge.", "A density-of-states mass is that of one band with both spins which would hold as many carriers.", "The moments are held in their order, which a real crystal may have lost at 300 K. Another order, even of nearly the same energy, can halve or double a heavy mass.", "These masses can depend strongly on the U, and with the same U two codes differed by a quarter in one of our tests. Real carriers in such a crystal may hop as small polarons, which are left out.", "Coordinates of k are in the reciprocal axes of the conventional cell.", "The remaining notes are on the crystal's structure and ground state.", "r²SCAN+U can choose the wrong magnetic order, or give one to a crystal that really has none.", "A U can give moments to a compound with one d electron that really has none, as it does the metal SrVO₃, and VO₂, whose ions really pair.", "With a U, an order of the d orbitals can distort a crystal far more than it really does."], "caution": "Some of these results are doubtful; see the notes after them.", "structure": {"cell": {"a": 5.355, "b": 5.63, "c": 7.667, "alpha": 89.85, "beta": 89.94, "gamma": 89.98}, "sites": [["Ca", "1a", 0, 0, 0], ["Y", "1a", 0.0318, 0.1327, 0.495], ["Y", "1a", 0.4949, 0.6298, 0.4961], ["Y", "1a", 0.5336, 0.4926, 0.0014], ["Ti", "1a", 0.0121, 0.564, 0.7501], ["Ti", "1a", 0.0117, 0.5647, 0.2465], ["Ti", "1a", 0.5156, 0.0604, 0.7511], ["Ti", "1a", 0.5167, 0.0607, 0.2469], ["O", "1a", 0.1291, 0.5933, 0.9908], ["O", "1a", 0.2132, 0.8724, 0.3065], ["O", "1a", 0.2181, 0.8699, 0.6824], ["O", "1a", 0.3154, 0.3718, 0.3014], ["O", "1a", 0.3207, 0.3532, 0.6829], ["O", "1a", 0.4137, 0.0998, 0.9893], ["O", "1a", 0.6326, 0.0192, 0.505], ["O", "1a", 0.6906, 0.7569, 0.8022], ["O", "1a", 0.7003, 0.7428, 0.2008], ["O", "1a", 0.8034, 0.2578, 0.8019], ["O", "1a", 0.8124, 0.2549, 0.1998], ["O", "1a", 0.9004, 0.5245, 0.504]], "relaxed_in": "r²SCAN+U (U = 1.4 eV on Ti)", "starting_structure": "a calculated one from the Materials Project"}, "values": {"electron_mass_mₑ": 5.4, "electron_masses_by_direction_mₑ": {"at 4° from [110]": 2.6, "at 12° from [1−10]": 9.0, "at 10° from the normal to the ab plane": 20}, "electron_density_of_states_mass_mₑ": 5.1, "effective_density_of_conduction_states_at_300_K_per_cm3": 2.9e+20, "conduction_bottom_at": "Γ", "distance_to_the_next_conduction_band_of_its_spin_eV": 0.05, "distance_to_the_conduction_bottom_of_the_other_spin_eV": 0.07, "hole_mass_mₑ": 5.7, "hole_masses_by_direction_mₑ": {"along c": 3.5, "at 7° from [1−10]": 5.9, "at 10° from [110]": 13}, "hole_density_of_states_mass_mₑ": 5.9, "effective_density_of_valence_states_at_300_K_per_cm3": 3.6e+20, "valence_top_at": "zone-boundary point k = (0.5, 0, 0.5)", "distance_to_the_next_valence_band_of_its_spin_eV": 0.01, "distance_to_the_valence_top_of_the_other_spin_eV": "over 3"}, "ground_state": {"method": "r²SCAN+U", "program": "dft", "energy_above_hull_meV_per_atom": 0, "magnetic_order": "ferromagnetic"}, "notes_on_the_results": {"notes": ["Holes, whose edge lies at the zone-boundary point k = (0.5, 0, 0.5): 3.54 mₑ along c, 5.86 at 7° from [1−10] and 13.1 at 10° from [110], with a harmonic mean of 5.66. Their density-of-states mass, that of one band with both spins which would hold as many carriers as all their valleys do, is 5.88 mₑ. At the edge's own wavevector, the next band of its spin lies 0.08 eV lower. Among the states within 0.1 eV of the edge, that vertical distance falls to about 0.01 eV. The other spin's edge lies about 3.10 eV lower.", "The gap of these bands, 0.89 eV, is well under HSE06's, 1.61, but HSE06 can overstate the gaps of such compounds, so either may be the nearer.", "The remaining notes are on the crystal's structure and ground state.", "The crystal's relaxation began in space group Pm with 20 atoms in the primitive cell, and didn't keep that symmetry."]}, "run_times": {"this_property": ["r²SCAN+U single point with band energies, 6 runs (20 atoms, 180 k-points, spin-polarised): from 39 s (bands at 1 k-point) to 3.3 min (bands at 320 k-points) on 16 vCPUs (Intel Xeon), summing to 10 min.", "BoltzTraP2, band interpolation and Boltzmann transport (20 atoms, 10 bands, 559 irreducible k-points): 14 s on 4 vCPUs (Intel Xeon).", "Together these used 2.8 vCPU-hours."]}}